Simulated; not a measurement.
{"formula": "Tl3PS4", "space_group": "Pnma", "property": "effective masses", "method": {"name": "r²SCAN+rVV10 without spin–orbit coupling or phonons, as the bare bands' conductivity masses, averaged over each edge's carriers at 300 K", "program": "The DFT code and BoltzTraP2 26.3.1", "known_error": "Without spin–orbit coupling, masses in compounds of Tl, Pb, Bi, Po or At can be far off, and in our tests on two lead chalcogenides were about four times the measured ones or more."}, "notes": ["A carrier's mass is the harmonic mean over directions.", "The distance to the next band is the least at one k-point, among the states within 0.1 eV of the edge.", "Spin–orbit coupling on its heavy atoms can change the masses markedly.", "Coordinates of k are in the reciprocal axes of the conventional cell.", "The remaining notes are on the crystal's structure and ground state.", "The gap in r²SCAN+rVV10 is typically 20 to 30% too narrow, by our tests.", "With spin–orbit coupling a gap in r²SCAN+rVV10 is usually too narrow, so it needn't be nearer the real one than the gap without."], "caution": "The crystal's structure or ground state is in some doubt; see the notes after the results.", "structure": {"cell": {"a": 8.758, "b": 10.754, "c": 8.992}, "sites": [["Tl", "4c", 0.1172, 0.25, 0.1114], ["Tl", "8d", 0.0571, 0.5474, 0.3029], ["P", "4c", 0.2222, 0.25, 0.5284], ["S", "4c", 0.0068, 0.25, 0.4396], ["S", "4c", 0.2003, 0.25, 0.7576], ["S", "8d", 0.161, 0.5939, 0.9659]], "relaxed_in": "r²SCAN+rVV10", "starting_structure": "a measured one from the Crystallography Open Database"}, "values": {"electron_mass_mₑ": 1.4, "electron_masses_by_direction_mₑ": {"along a": 0.86, "along c": 1.6, "along b": 2.4}, "electron_density_of_states_mass_mₑ": 2.4, "effective_density_of_conduction_states_at_300_K_per_cm3": 9.6e+19, "conduction_bottom_at": "near k = (0, 0.22, 0)", "distance_to_the_next_conduction_band_eV": 0.0, "hole_mass_mₑ": 1.1, "hole_masses_by_direction_mₑ": {"along b": 0.49, "along a": 1.6, "along c": 7.9}, "hole_density_of_states_mass_mₑ": 2.3, "effective_density_of_valence_states_at_300_K_per_cm3": 8.6e+19, "valence_top_at": "near k = (0, 0, 0.17)", "distance_to_the_next_valence_band_eV": 0.0}, "ground_state": {"method": "r²SCAN+rVV10", "program": "dft", "energy_above_hull_meV_per_atom": 0, "magnetic_order": "none"}, "notes_on_the_results": {"notes": ["The conduction band comes within 0.02 eV of its bottom at a point near k = (0, 0, 0.17) too.", "The remaining notes are on the crystal's structure and ground state.", "The ground state's band edges weren't searched for again with spin–orbit coupling, so its gap with that may be too wide."]}, "run_times": {"this_property": ["r²SCAN+rVV10 single point with band energies, 7 runs (32 atoms, 3×3×3 k-mesh): from 9 s (bands at 1 k-point) to 1.8 min (bands at 320 k-points) on 16 vCPUs (AMD EPYC), summing to 7.2 min.", "BoltzTraP2, band interpolation and Boltzmann transport (32 atoms, 9 bands, 590 irreducible k-points): 9 s on 4 vCPUs (AMD EPYC).", "Together these used 1.9 vCPU-hours."]}}